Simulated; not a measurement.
{"formula": "Na8Bi2Se", "space_group": "Immm", "property": "spin–orbit splittings at the band edges", "method": {"name": "r²SCAN with spin–orbit coupling", "program": "dft", "known_error": "In our tests on 11 semiconductors with no atom heavier than tellurium, r²SCAN's split-off energies were typically 5% under the measured ones (in Carrier and Wei, arXiv:cond-mat/0403409), while its gaps are usually too narrow, and its spin splittings have had only one test against measurement (Sakano et al., arXiv:1205.3005)."}, "notes": ["The bands, and so the gap, were made self-consistent with spin–orbit coupling, with no atom moved.", "The remaining notes are on the crystal's structure and ground state.", "Without spin–orbit coupling, the gap in r²SCAN+rVV10 of a compound of Pb, Bi or Po can be far wider than the real one, as it is in PbTe and Bi₂Te₃.", "With spin–orbit coupling a gap in r²SCAN+rVV10 is usually too narrow, so it needn't be nearer the real one than the gap without."], "structure": {"cell": {"a": 5.337, "b": 6.979, "c": 16.182}, "sites": [["Na", "4g", 0, 0.2559, 0], ["Na", "4i", 0, 0, 0.2007], ["Na", "8l", 0, 0.2453, 0.3611], ["Bi", "4j", 0.5, 0, 0.3251], ["Se", "2b", 0, 0.5, 0.5]], "relaxed_in": "r²SCAN+rVV10", "starting_structure": "a calculated one from the Alexandria database"}, "values": {"r²SCAN_gap_without_the_coupling_eV": 0.31, "r²SCAN_gap_with_the_coupling_eV": 0.0}, "ground_state": {"method": "r²SCAN+rVV10", "program": "dft", "energy_above_hull_meV_per_atom": 31, "magnetic_order": "none"}, "notes_on_the_results": {"notes": ["With the coupling any gap is under 0.05 eV in this functional, so there are no band edges to tell of."]}, "run_times": {"this_property": ["r²SCAN single point, 2 runs (11 atoms): 6 s (36 k-points) and 10 s (144 k-points) on 4 vCPUs.", "r²SCAN single point with band energies (11 atoms, 72 k-points, bands at 95 k-points): 9 s on 16 vCPUs (AMD EPYC).", "r²SCAN single point with band energies, 2 runs (11 atoms, 72 k-points): 7 s (bands at 4 k-points) and 10 s (bands at 23 k-points) on 4 vCPUs.", "r²SCAN+SOC single point with band energies (11 atoms, 48 k-points, with a search for the band edges over many further k-points): 21 s on 16 vCPUs (Intel Xeon).", "Together these used 10 vCPU-minutes."]}}